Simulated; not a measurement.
{"material": "amorphous Si₀.₈Al₀.₂N₁.₂₇ on 4H-SiC", "family": "amorphous insulators on GaN and silicon carbide", "design": {"channel": "4H-SiC", "host": "Si", "guest": "Al", "share": 0.2, "nitrogen": 1}, "what": "one periodic stack of amorphous Si₀.₈Al₀.₂N₁.₂₇ and 4H-SiC(0001), with two interfaces", "formula": "Al12C120H24N84Si168", "method": "Quenched from the melt with the learned potential PET-MAD, and partly relaxed in r²SCAN with the channel's inner planes held. The barriers use this stack's line-up, HSE06 edges for the channel, and dielectric-dependent PBE0 edges for the vibrating glass. The channel is two mirrored halves, whose backs are capped with hydrogen and face each other across a gap.", "check_against_measurements": {"summary": "Barriers for holes were compared with 18 photoemission values from three groups, mostly of simple oxides on GaN. A change of insulator within one group's values was 0.63 eV off, against 1.03 eV for predicting no change, but among the metal oxides alone it was hardly better than predicting no change. Barriers for electrons failed the same check (1.6 eV off, no better than no change), and oxynitrides, the interface's own dipole and the other properties are unchecked.", "properties": {"barrier for holes": {"bar": "missed, with an error in a change of 0.63 eV, where 0.5 was allowed and predicting no change gives 1.03", "least_change_taken_as_resolved": "0.65 eV"}}, "failed": {"barrier for electrons": "an error in a change of 1.63 eV, against a bar of 0.50 and 1.60 for predicting no change"}}, "known_limit": "Against 12 measured cases on GaN and SiC, ten of this method's conduction edges were within about 0.8 eV, as often high as low. MgO's was about 3 eV too low, and that of an oxide of Al and Ti 1.5 eV too high. So a change in the barrier for electrons between insulators was no better than predicting none.", "caveats": ["By our own rule, a cell is partly crystallised if its cations' strongest Bragg peak is over half a perfect crystal's. Glassy ones have 0.15 to 0.4 of it, and some lie between.", "The hybrid's gaps of these glasses can miss those of real films by about 2 eV either way. Silica's is 9.9 eV against a measured 8.9 (Afanas'ev and Stesmans, 2000), and MgO's barriers on GaN are 2.3 eV for holes and 0.1 for electrons, against a measured 1.2 and 2.8 (Supardan and colleagues, 2019)."], "quench_ps": 13.8, "partly_crystallised": false, "strongest_bragg_peak_of_the_cations": 0.193, "barriers_ev": {"electrons": 1.033, "holes": 0.732}, "r2scan_gap_at_one_k_point_ev": 0.072, "largest_force_left_ev_angstrom": 0.085, "structure_from_learned_potential": {"lattice_angstrom": [[9.228, 5.328, 0.0], [-9.228, 5.328, 0.0], [0.0, 0.0, 46.255]], "sites_fractional": [["Si", 0.0008, 0.5074, 0.5945], ["Si", 0.1693, 0.844, 0.5919], ["Si", 0.0079, 0.0125, 0.5918], ["Si", 0.1782, 0.3466, 0.5925], ["Si", 0.33, 0.6845, 0.5938], ["Si", 0.3404, 0.1748, 0.5921], ["Si", 0.4993, 0.5095, 0.5927], ["Si", 0.6579, 0.8389, 0.5931], ["Si", 0.5113, 0.0167, 0.5941], ["Si", 0.6707, 0.347, 0.592], ["Si", 0.8342, 0.6803, 0.5936], ["Si", 0.8438, 0.1766, 0.5921], ["C", 0.1627, 0.6733, 0.5789], ["C", 0.3404, 0.0087, 0.5788], ["C", 0.1737, 0.1765, 0.5786], ["C", 0.3372, 0.5149, 0.5796], ["C", 0.4998, 0.8452, 0.579], ["C", 0.5025, 0.3426, 0.5789], ["C", 0.6657, 0.675, 0.5791], ["C", 0.8342, 0.004, 0.58], ["C", 0.6766, 0.1806, 0.579], ["C", 0.8359, 0.5117, 0.5797], ["C", 0.001, 0.843, 0.5788], ["C", 0.0077, 0.3429, 0.5793], ["Si", 0.1657, 0.6673, 0.5384], ["Si", 0.335, 0.001, 0.5382], ["Si", 0.1679, 0.1679, 0.5379], ["Si", 0.334, 0.5029, 0.5385], ["Si", 0.4997, 0.8354, 0.5383], ["Si", 0.5003, 0.3346, 0.538], ["Si", 0.6662, 0.6681, 0.5383], ["Si", 0.8331, 1.0, 0.5383], ["Si", 0.6684, 0.1691, 0.5382], ["Si", 0.8339, 0.5021, 0.5385], ["Si", 0.9996, 0.8345, 0.5381], ["Si", 0.0013, 0.3353, 0.5384], ["C", 0.1667, 0.5, 0.5245], ["C", 0.3333, 0.8333, 0.5245], ["C", 0.1667, 1.0, 0.5245], ["C", 0.3333, 0.3333, 0.5245], ["C", 0.5, 0.6667, 0.5245], ["C", 0.5, 0.1667, 0.5245], ["C", 0.6667, 0.5, 0.5245], ["C", 0.8333, 0.8333, 0.5245], ["C", 0.6667, 1.0, 0.5245], ["C", 0.8333, 0.3333, 0.5245], ["C", 0.0, 0.6667, 0.5245], ["C", 0.0, 0.1667, 0.5245], ["Si", 0.1667, 0.5, 0.4836], ["Si", 0.3333, 0.8333, 0.4836], ["Si", 0.1667, 1.0, 0.4836], ["Si", 0.3333, 0.3333, 0.4836], ["Si", 0.5, 0.6667, 0.4836], ["Si", 0.5, 0.1667, 0.4836], ["Si", 0.6667, 0.5, 0.4836], ["Si", 0.8333, 0.8333, 0.4836], ["Si", 0.6667, 1.0, 0.4836], ["Si", 0.8333, 0.3333, 0.4836], ["Si", 0.0, 0.6667, 0.4836], ["Si", 0.0, 0.1667, 0.4836], ["C", 0.1667, 0.6667, 0.47], ["C", 0.3333, 0.0, 0.47], ["C", 0.1667, 0.1667, 0.47], ["C", 0.3333, 0.5, 0.47], ["C", 0.5, 0.8333, 0.47], ["C", 0.5, 0.3333, 0.47], ["C", 0.6667, 0.6667, 0.47], ["C", 0.8333, 0.0, 0.47], ["C", 0.6667, 0.1667, 0.47], ["C", 0.8333, 0.5, 0.47], ["C", 0.0, 0.8333, 0.47], ["C", 0.0, 0.3333, 0.47], ["Si", 0.1667, 0.6667, 0.4291], ["Si", 0.3333, 0.0, 0.4291], ["Si", 0.1667, 0.1667, 0.4291], ["Si", 0.3333, 0.5, 0.4291], ["Si", 0.5, 0.8333, 0.4291], ["Si", 0.5, 0.3333, 0.4291], ["Si", 0.6667, 0.6667, 0.4291], ["Si", 0.8333, 0.0, 0.4291], ["Si", 0.6667, 0.1667, 0.4291], ["Si", 0.8333, 0.5, 0.4291], ["Si", 0.0, 0.8333, 0.4291], ["Si", 0.0, 0.3333, 0.4291], ["C", 1.0, 0.5, 0.4157], ["C", 0.1667, 0.8333, 0.4157], ["C", 0.0, 0.0, 0.4157], ["C", 0.1667, 0.3333, 0.4157], ["C", 0.3333, 0.6667, 0.4157], ["C", 0.3333, 0.1667, 0.4157], ["C", 0.5, 0.5, 0.4157], ["C", 0.6667, 0.8333, 0.4157], ["C", 0.5, 1.0, 0.4157], ["C", 0.6667, 0.3333, 0.4157], ["C", 0.8333, 0.6667, 0.4157], ["C", 0.8333, 0.1667, 0.4157], ["Si", 1.0, 0.5, 0.3747], ["Si", 0.1667, 0.8333, 0.3747], ["Si", 0.0, 0.0, 0.3747], ["Si", 0.1667, 0.3333, 0.3747], ["Si", 0.3333, 0.6667, 0.3747], ["Si", 0.3333, 0.1667, 0.3747], ["Si", 0.5, 0.5, 0.3747], ["Si", 0.6667, 0.8333, 0.3747], ["Si", 0.5, 1.0, 0.3747], ["Si", 0.6667, 0.3333, 0.3747], ["Si", 0.8333, 0.6667, 0.3747], ["Si", 0.8333, 0.1667, 0.3747], ["C", 0.1667, 0.6667, 0.3611], ["C", 0.3333, 0.0, 0.3611], ["C", 0.1667, 0.1667, 0.3611], ["C", 0.3333, 0.5, 0.3611], ["C", 0.5, 0.8333, 0.3611], ["C", 0.5, 0.3333, 0.3611], ["C", 0.6667, 0.6667, 0.3611], ["C", 0.8333, 0.0, 0.3611], ["C", 0.6667, 0.1667, 0.3611], ["C", 0.8333, 0.5, 0.3611], ["C", 0.0, 0.8333, 0.3611], ["C", 0.0, 0.3333, 0.3611], ["H", 0.1667, 0.6667, 0.338], ["H", 0.3333, 0.0, 0.338], ["H", 0.1667, 0.1667, 0.338], ["H", 0.3333, 0.5, 0.338], ["H", 0.5, 0.8333, 0.338], ["H", 0.5, 0.3333, 0.338], ["H", 0.6667, 0.6667, 0.338], ["H", 0.8333, 0.0, 0.338], ["H", 0.6667, 0.1667, 0.338], ["H", 0.8333, 0.5, 0.338], ["H", 0.0, 0.8333, 0.338], ["H", 0.0, 0.3333, 0.338], ["Si", 0.0015, 0.5035, 0.0022], ["Si", 0.1667, 0.8254, 0.9968], ["Si", 0.9894, 0.9892, 0.997], ["Si", 0.1626, 0.3282, 0.0071], ["Si", 0.3341, 0.6647, 0.0005], ["Si", 0.3309, 0.1669, 0.9933], ["Si", 0.4975, 0.4961, 0.0032], ["Si", 0.662, 0.8237, 0.9986], ["Si", 0.5021, 0.9968, 0.9974], ["Si", 0.6661, 0.3322, 0.0023], ["Si", 0.8234, 0.6565, 0.0005], ["Si", 0.8257, 0.1689, 0.9977], ["C", 0.1697, 0.6664, 0.0142], ["C", 0.3314, 0.9993, 0.0102], ["C", 0.1618, 0.1598, 0.0115], ["C", 0.3295, 0.4958, 0.0149], ["C", 0.4992, 0.8286, 0.0136], ["C", 0.4944, 0.3269, 0.0135], ["C", 0.6628, 0.6644, 0.0163], ["C", 0.8279, 0.9987, 0.0109], ["C", 0.6636, 0.1647, 0.0145], ["C", 0.8342, 0.4976, 0.0162], ["C", 0.9982, 0.8279, 0.0122], ["C", 0.9966, 0.3306, 0.0137], ["Si", 0.1677, 0.6683, 0.0545], ["Si", 0.3333, 0.0007, 0.0522], ["Si", 0.1662, 0.164, 0.054], ["Si", 0.3334, 0.5003, 0.0557], ["Si", 0.5003, 0.8331, 0.0539], ["Si", 0.4985, 0.3306, 0.0541], ["Si", 0.6672, 0.667, 0.0553], ["Si", 0.8315, 0.9992, 0.053], ["Si", 0.6658, 0.1657, 0.0543], ["Si", 0.8336, 0.5006, 0.0554], ["Si", 0.9996, 0.832, 0.0533], ["Si", 0.9982, 0.3323, 0.0551], ["C", 0.1667, 0.5, 0.0679], ["C", 0.3333, 0.8333, 0.0679], ["C", 0.1667, 1.0, 0.0679], ["C", 0.3333, 0.3333, 0.0679], ["C", 0.5, 0.6667, 0.0679], ["C", 0.5, 0.1667, 0.0679], ["C", 0.6667, 0.5, 0.0679], ["C", 0.8333, 0.8333, 0.0679], ["C", 0.6667, 1.0, 0.0679], ["C", 0.8333, 0.3333, 0.0679], ["C", 0.0, 0.6667, 0.0679], ["C", 0.0, 0.1667, 0.0679], ["Si", 0.1667, 0.5, 0.1089], ["Si", 0.3333, 0.8333, 0.1089], ["Si", 0.1667, 1.0, 0.1089], ["Si", 0.3333, 0.3333, 0.1089], ["Si", 0.5, 0.6667, 0.1089], ["Si", 0.5, 0.1667, 0.1089], ["Si", 0.6667, 0.5, 0.1089], ["Si", 0.8333, 0.8333, 0.1089], ["Si", 0.6667, 1.0, 0.1089], ["Si", 0.8333, 0.3333, 0.1089], ["Si", 0.0, 0.6667, 0.1089], ["Si", 0.0, 0.1667, 0.1089], ["C", 0.1667, 0.6667, 0.1225], ["C", 0.3333, 0.0, 0.1225], ["C", 0.1667, 0.1667, 0.1225], ["C", 0.3333, 0.5, 0.1225], ["C", 0.5, 0.8333, 0.1225], ["C", 0.5, 0.3333, 0.1225], ["C", 0.6667, 0.6667, 0.1225], ["C", 0.8333, 0.0, 0.1225], ["C", 0.6667, 0.1667, 0.1225], ["C", 0.8333, 0.5, 0.1225], ["C", 0.0, 0.8333, 0.1225], ["C", 0.0, 0.3333, 0.1225], ["Si", 0.1667, 0.6667, 0.1633], ["Si", 0.3333, 0.0, 0.1633], ["Si", 0.1667, 0.1667, 0.1633], ["Si", 0.3333, 0.5, 0.1633], ["Si", 0.5, 0.8333, 0.1633], ["Si", 0.5, 0.3333, 0.1633], ["Si", 0.6667, 0.6667, 0.1633], ["Si", 0.8333, 0.0, 0.1633], ["Si", 0.6667, 0.1667, 0.1633], ["Si", 0.8333, 0.5, 0.1633], ["Si", 0.0, 0.8333, 0.1633], ["Si", 0.0, 0.3333, 0.1633], ["C", 1.0, 0.5, 0.1768], ["C", 0.1667, 0.8333, 0.1768], ["C", 0.0, 0.0, 0.1768], ["C", 0.1667, 0.3333, 0.1768], ["C", 0.3333, 0.6667, 0.1768], ["C", 0.3333, 0.1667, 0.1768], ["C", 0.5, 0.5, 0.1768], ["C", 0.6667, 0.8333, 0.1768], ["C", 0.5, 1.0, 0.1768], ["C", 0.6667, 0.3333, 0.1768], ["C", 0.8333, 0.6667, 0.1768], ["C", 0.8333, 0.1667, 0.1768], ["Si", 1.0, 0.5, 0.2177], ["Si", 0.1667, 0.8333, 0.2177], ["Si", 0.0, 0.0, 0.2177], ["Si", 0.1667, 0.3333, 0.2177], ["Si", 0.3333, 0.6667, 0.2177], ["Si", 0.3333, 0.1667, 0.2177], ["Si", 0.5, 0.5, 0.2177], ["Si", 0.6667, 0.8333, 0.2177], ["Si", 0.5, 1.0, 0.2177], ["Si", 0.6667, 0.3333, 0.2177], ["Si", 0.8333, 0.6667, 0.2177], ["Si", 0.8333, 0.1667, 0.2177], ["C", 0.1667, 0.6667, 0.2314], ["C", 0.3333, 0.0, 0.2314], ["C", 0.1667, 0.1667, 0.2314], ["C", 0.3333, 0.5, 0.2314], ["C", 0.5, 0.8333, 0.2314], ["C", 0.5, 0.3333, 0.2314], ["C", 0.6667, 0.6667, 0.2314], ["C", 0.8333, 0.0, 0.2314], ["C", 0.6667, 0.1667, 0.2314], ["C", 0.8333, 0.5, 0.2314], ["C", 0.0, 0.8333, 0.2314], ["C", 0.0, 0.3333, 0.2314], ["H", 0.1667, 0.6667, 0.2545], ["H", 0.3333, 0.0, 0.2545], ["H", 0.1667, 0.1667, 0.2545], ["H", 0.3333, 0.5, 0.2545], ["H", 0.5, 0.8333, 0.2545], ["H", 0.5, 0.3333, 0.2545], ["H", 0.6667, 0.6667, 0.2545], ["H", 0.8333, 0.0, 0.2545], ["H", 0.6667, 0.1667, 0.2545], ["H", 0.8333, 0.5, 0.2545], ["H", 0.0, 0.8333, 0.2545], ["H", 0.0, 0.3333, 0.2545], ["Al", 0.791, 0.0877, 0.8905], ["N", 0.6662, 0.5783, 0.7832], ["N", 0.9335, 0.8565, 0.7089], ["Si", 0.9758, 0.8174, 0.7501], ["N", 0.2031, 0.0276, 0.6788], ["N", 0.8425, 0.6005, 0.8294], ["N", 0.1351, 0.7178, 0.8269], ["Si", 0.6534, 0.2274, 0.7046], ["Al", 0.7863, 0.2506, 0.7885], ["Si", 0.0283, 0.9638, 0.889], ["N", 0.4922, 0.5921, 0.8236], ["Si", 0.0901, 0.2634, 0.8728], ["N", 0.5292, 0.9042, 0.6751], ["Si", 0.0106, 0.728, 0.8493], ["N", 0.2639, 0.1981, 0.7257], ["N", 0.7561, 0.987, 0.924], ["N", 0.4044, 0.1659, 0.7762], ["Al", 0.9923, 0.5886, 0.7978], ["Si", 0.7747, 0.9262, 0.7811], ["Al", 0.8231, 0.8645, 0.6441], ["Si", 0.561, 0.7522, 0.7416], ["N", 0.2975, 0.1568, 0.9568], ["N", 0.2213, 0.3163, 0.902], ["N", 0.0517, 0.7127, 0.682], ["Si", 0.0738, 0.3337, 0.8115], ["Si", 0.105, 0.8727, 0.6994], ["N", 0.5936, 0.7983, 0.7763], ["N", 0.2233, 0.5052, 0.8033], ["N", 0.5537, 0.0612, 0.6307], ["N", 0.3313, 0.646, 0.9633], ["N", 0.3468, 0.1599, 0.6301], ["Si", 0.1833, 0.0099, 0.6418], ["Si", 0.7085, 0.494, 0.7567], ["Al", 0.5611, 0.0189, 0.8349], ["Si", 0.3522, 0.5909, 0.7096], ["Si", 0.8163, 0.7022, 0.8034], ["N", 0.1493, 0.8601, 0.7349], ["N", 0.9241, 0.3579, 0.8177], ["N", 0.1925, 0.3391, 0.6298], ["Si", 0.6845, 0.4617, 0.8469], ["N", 0.926, 0.9479, 0.7629], ["N", 0.8087, 0.6863, 0.631], ["N", 0.3722, 0.362, 0.6833], ["Si", 0.8258, 0.6579, 0.8978], ["Si", 0.6636, 0.5274, 0.6438], ["N", 0.3825, 0.0222, 0.8323], ["Al", 0.8336, 0.3366, 0.6443], ["Si", 0.4698, 0.1787, 0.8107], ["Al", 0.9125, 0.2558, 0.6986], ["N", 0.008, 0.5078, 0.9655], ["N", 0.2179, 0.4435, 0.7288], ["Si", 0.4865, 0.6405, 0.9497], ["N", 0.4925, 0.3136, 0.9062], ["Al", 0.9392, 0.013, 0.8413], ["Si", 0.3013, 0.8538, 0.8155], ["Si", 0.6684, 0.0669, 0.9403], ["Si", 0.4594, 0.7596, 0.652], ["N", 0.3175, 0.712, 0.6297], ["Al", 0.1471, 0.9614, 0.9447], ["N", 0.8305, 0.4109, 0.9167], ["N", 0.842, 0.3629, 0.7164], ["N", 0.1862, 0.0374, 0.9078], ["N", 0.8936, 0.8302, 0.9106], ["N", 0.0104, 0.8874, 0.855], ["N", 0.7457, 0.1949, 0.6758], ["Si", 0.9885, 0.4908, 0.8962], ["Si", 0.539, 0.4765, 0.7042], ["Si", 0.3059, 0.2118, 0.9184], ["N", 0.966, 0.7494, 0.7844], ["N", 0.9753, 0.9593, 0.961], ["N", 0.6407, 0.8468, 0.6313], ["N", 0.5294, 0.9902, 0.9628], ["N", 0.8094, 0.4214, 0.7718], ["Si", 0.3918, 0.2774, 0.7529], ["N", 0.4456, 0.8019, 0.8291], ["Si", 0.8348, 0.2782, 0.8501], ["N", 0.0779, 0.2849, 0.6788], ["N", 0.0817, 0.2183, 0.8357], ["Si", 0.2779, 0.5037, 0.8991], ["Si", 0.5402, 0.9252, 0.7109], ["N", 0.8202, 0.2072, 0.9617], ["Si", 0.9248, 0.4971, 0.742], ["N", 0.5622, 0.38, 0.7334], ["N", 0.7052, 0.5789, 0.9257], ["N", 0.1566, 0.5618, 0.9148], ["Si", 0.8435, 0.3734, 0.9515], ["Si", 0.2358, 0.4348, 0.7686], ["Al", 0.4825, 0.0491, 0.7663], ["N", 0.5599, 0.0768, 0.7281], ["N", 0.7731, 0.8501, 0.8159], ["N", 0.507, 0.5027, 0.9667], ["N", 0.6644, 0.3581, 0.6318], ["N", 0.5061, 0.2047, 0.6825], ["N", 0.8117, 0.0971, 0.7775], ["N", 0.8647, 0.1817, 0.63], ["Si", 0.8207, 0.8882, 0.9391], ["Si", 0.1601, 0.276, 0.7107], ["N", 0.3329, 0.8636, 0.7786], ["Si", 0.6541, 0.2882, 0.8995], ["N", 0.8527, 0.6161, 0.7348], ["N", 0.4526, 0.5818, 0.9141], ["N", 0.9703, 0.1461, 0.7227], ["N", 0.827, 0.9921, 0.6716], ["Si", 0.3404, 0.1877, 0.6924], ["N", 0.7123, 0.3314, 0.8627], ["Si", 0.5736, 0.765, 0.8129], ["Si", 0.6873, 0.0303, 0.6536], ["N", 0.7423, 0.0891, 0.8511], ["N", 0.6024, 0.1345, 0.8006], ["N", 0.1581, 0.8534, 0.6285], ["N", 0.1666, 0.802, 0.9595], ["N", 0.39, 0.7581, 0.7276], ["N", 0.4985, 0.503, 0.6307], ["N", 0.3779, 0.4038, 0.7741], ["N", 0.6582, 0.7861, 0.9617], ["Si", 0.0309, 0.1996, 0.6455], ["N", 0.9649, 0.0796, 0.8806], ["N", 0.9903, 0.5054, 0.6317], ["N", 0.644, 0.1316, 0.908], ["Si", 0.3435, 0.4431, 0.6524], ["N", 0.0822, 0.279, 0.7762], ["N", 0.5326, 0.3571, 0.8237], ["N", 0.0911, 0.591, 0.7587], ["N", 0.2561, 0.5132, 0.8635], ["Al", 0.1237, 0.6843, 0.6469], ["Si", 0.8529, 0.9631, 0.7064], ["Si", 0.6809, 0.527, 0.9597], ["N", 0.0253, 0.0283, 0.6311], ["N", 0.9647, 0.3314, 0.8781], ["Si", 0.5113, 0.1849, 0.6447], ["Al", 0.8643, 0.654, 0.6952], ["Si", 0.9629, 0.1272, 0.7594], ["Si", 0.3336, 0.5918, 0.8331], ["Si", 0.504, 0.4725, 0.8014], ["N", 0.6714, 0.567, 0.8738], ["N", 0.3711, 0.5972, 0.6727], ["N", 0.9688, 0.6362, 0.8827], ["N", 0.5107, 0.5999, 0.7228], ["Si", 0.2279, 0.7645, 0.7508], ["N", 0.69, 0.3712, 0.9661], ["Si", 0.1711, 0.6411, 0.9485], ["N", 0.6796, 0.5454, 0.6805], ["N", 0.6841, 0.8992, 0.723], ["Si", 0.5558, 0.4995, 0.9032]]}, "structure_after_r2scan": {"lattice_angstrom": [[9.228, 5.328, 0.0], [-9.228, 5.328, 0.0], [0.0, 0.0, 46.255]], "sites_fractional": [["Si", 0.9997, 0.5023, 0.5942], ["Si", 0.1679, 0.8386, 0.5916], ["Si", 0.0068, 0.0076, 0.5915], ["Si", 0.1774, 0.3419, 0.5923], ["Si", 0.3294, 0.6793, 0.5935], ["Si", 0.3387, 0.1694, 0.5919], ["Si", 0.4986, 0.5046, 0.5925], ["Si", 0.6566, 0.8341, 0.5927], ["Si", 0.51, 0.0114, 0.5937], ["Si", 0.6694, 0.3417, 0.5917], ["Si", 0.8329, 0.6748, 0.5932], ["Si", 0.8431, 0.1716, 0.5919], ["C", 0.1622, 0.6689, 0.5787], ["C", 0.3391, 0.0042, 0.5786], ["C", 0.1724, 0.1722, 0.5784], ["C", 0.3367, 0.5108, 0.5795], ["C", 0.499, 0.8408, 0.5787], ["C", 0.5014, 0.338, 0.5788], ["C", 0.6648, 0.6708, 0.5789], ["C", 0.8333, 0.9997, 0.5797], ["C", 0.6758, 0.1763, 0.5789], ["C", 0.8348, 0.5072, 0.5795], ["C", 0.0001, 0.8387, 0.5786], ["C", 0.0069, 0.3386, 0.5791], ["Si", 0.1655, 0.6664, 0.5382], ["Si", 0.3348, 0.0002, 0.5381], ["Si", 0.1677, 0.1672, 0.5378], ["Si", 0.3339, 0.5022, 0.5384], ["Si", 0.4994, 0.8346, 0.5382], ["Si", 0.5001, 0.3338, 0.5379], ["Si", 0.6659, 0.6673, 0.5382], ["Si", 0.833, 0.9991, 0.5382], ["Si", 0.6685, 0.1686, 0.5381], ["Si", 0.8337, 0.5014, 0.5384], ["Si", 0.9993, 0.8338, 0.5379], ["Si", 0.0014, 0.3347, 0.5383], ["C", 0.1667, 0.5, 0.5245], ["C", 0.3333, 0.8333, 0.5245], ["C", 0.1667, 1.0, 0.5245], ["C", 0.3333, 0.3333, 0.5245], ["C", 0.5, 0.6667, 0.5245], ["C", 0.5, 0.1667, 0.5245], ["C", 0.6667, 0.5, 0.5245], ["C", 0.8333, 0.8333, 0.5245], ["C", 0.6667, 1.0, 0.5245], ["C", 0.8333, 0.3333, 0.5245], ["C", 0.0, 0.6667, 0.5245], ["C", 0.0, 0.1667, 0.5245], ["Si", 0.1667, 0.5, 0.4836], ["Si", 0.3333, 0.8333, 0.4836], ["Si", 0.1667, 1.0, 0.4836], ["Si", 0.3333, 0.3333, 0.4836], ["Si", 0.5, 0.6667, 0.4836], ["Si", 0.5, 0.1667, 0.4836], ["Si", 0.6667, 0.5, 0.4836], ["Si", 0.8333, 0.8333, 0.4836], ["Si", 0.6667, 1.0, 0.4836], ["Si", 0.8333, 0.3333, 0.4836], ["Si", 0.0, 0.6667, 0.4836], ["Si", 0.0, 0.1667, 0.4836], ["C", 0.1667, 0.6667, 0.47], ["C", 0.3333, 0.0, 0.47], ["C", 0.1667, 0.1667, 0.47], ["C", 0.3333, 0.5, 0.47], ["C", 0.5, 0.8333, 0.47], ["C", 0.5, 0.3333, 0.47], ["C", 0.6667, 0.6667, 0.47], ["C", 0.8333, 0.0, 0.47], ["C", 0.6667, 0.1667, 0.47], ["C", 0.8333, 0.5, 0.47], ["C", 0.0, 0.8333, 0.47], ["C", 0.0, 0.3333, 0.47], ["Si", 0.1667, 0.6667, 0.4291], ["Si", 0.3333, 0.0, 0.4291], ["Si", 0.1667, 0.1667, 0.4291], ["Si", 0.3333, 0.5, 0.4291], ["Si", 0.5, 0.8333, 0.4291], ["Si", 0.5, 0.3333, 0.4291], ["Si", 0.6667, 0.6667, 0.4291], ["Si", 0.8333, 0.0, 0.4291], ["Si", 0.6667, 0.1667, 0.4291], ["Si", 0.8333, 0.5, 0.4291], ["Si", 0.0, 0.8333, 0.4291], ["Si", 0.0, 0.3333, 0.4291], ["C", 1.0, 0.5, 0.4157], ["C", 0.1667, 0.8333, 0.4157], ["C", 0.0, 0.0, 0.4157], ["C", 0.1667, 0.3333, 0.4157], ["C", 0.3333, 0.6667, 0.4157], ["C", 0.3333, 0.1667, 0.4157], ["C", 0.5, 0.5, 0.4157], ["C", 0.6667, 0.8333, 0.4157], ["C", 0.5, 1.0, 0.4157], ["C", 0.6667, 0.3333, 0.4157], ["C", 0.8333, 0.6667, 0.4157], ["C", 0.8333, 0.1667, 0.4157], ["Si", 1.0, 0.5, 0.3747], ["Si", 0.1667, 0.8333, 0.3747], ["Si", 0.0, 0.0, 0.3747], ["Si", 0.1667, 0.3333, 0.3747], ["Si", 0.3333, 0.6667, 0.3747], ["Si", 0.3333, 0.1667, 0.3747], ["Si", 0.5, 0.5, 0.3747], ["Si", 0.6667, 0.8333, 0.3747], ["Si", 0.5, 1.0, 0.3747], ["Si", 0.6667, 0.3333, 0.3747], ["Si", 0.8333, 0.6667, 0.3747], ["Si", 0.8333, 0.1667, 0.3747], ["C", 0.1667, 0.6667, 0.3611], ["C", 0.3333, 0.0, 0.3611], ["C", 0.1667, 0.1667, 0.3611], ["C", 0.3333, 0.5, 0.3611], ["C", 0.5, 0.8333, 0.3611], ["C", 0.5, 0.3333, 0.3611], ["C", 0.6667, 0.6667, 0.3611], ["C", 0.8333, 0.0, 0.3611], ["C", 0.6667, 0.1667, 0.3611], ["C", 0.8333, 0.5, 0.3611], ["C", 0.0, 0.8333, 0.3611], ["C", 0.0, 0.3333, 0.3611], ["H", 0.1667, 0.6667, 0.338], ["H", 0.3333, 0.0, 0.338], ["H", 0.1667, 0.1667, 0.338], ["H", 0.3333, 0.5, 0.338], ["H", 0.5, 0.8333, 0.338], ["H", 0.5, 0.3333, 0.338], ["H", 0.6667, 0.6667, 0.338], ["H", 0.8333, 0.0, 0.338], ["H", 0.6667, 0.1667, 0.338], ["H", 0.8333, 0.5, 0.338], ["H", 0.0, 0.8333, 0.338], ["H", 0.0, 0.3333, 0.338], ["Si", 0.0002, 0.4994, 0.002], ["Si", 0.1659, 0.8207, 0.9968], ["Si", 0.9897, 0.9856, 0.997], ["Si", 0.1621, 0.326, 0.0068], ["Si", 0.3322, 0.6601, 0.0004], ["Si", 0.3304, 0.1627, 0.9936], ["Si", 0.4967, 0.4926, 0.0031], ["Si", 0.6609, 0.8214, 0.9987], ["Si", 0.5018, 0.9938, 0.9976], ["Si", 0.6656, 0.3287, 0.0023], ["Si", 0.8245, 0.6543, 0.0008], ["Si", 0.8264, 0.1652, 0.9983], ["C", 0.1683, 0.6625, 0.0141], ["C", 0.3309, 0.9954, 0.01], ["C", 0.1613, 0.1572, 0.0108], ["C", 0.3294, 0.493, 0.0148], ["C", 0.4979, 0.8249, 0.0134], ["C", 0.494, 0.3239, 0.0134], ["C", 0.6627, 0.662, 0.0159], ["C", 0.8279, 0.995, 0.0108], ["C", 0.6629, 0.1611, 0.0143], ["C", 0.8334, 0.4945, 0.0161], ["C", 0.9988, 0.8255, 0.0122], ["C", 0.996, 0.3276, 0.0138], ["Si", 0.1673, 0.6673, 0.0545], ["Si", 0.3333, 0.9999, 0.0524], ["Si", 0.166, 0.1643, 0.0541], ["Si", 0.3332, 0.4997, 0.0556], ["Si", 0.4999, 0.8325, 0.0541], ["Si", 0.4984, 0.3302, 0.0542], ["Si", 0.6671, 0.6669, 0.0553], ["Si", 0.8315, 0.9985, 0.0532], ["Si", 0.6655, 0.1652, 0.0544], ["Si", 0.8337, 0.5001, 0.0554], ["Si", 0.9997, 0.8313, 0.0534], ["Si", 0.9984, 0.332, 0.0552], ["C", 0.1667, 0.5, 0.0679], ["C", 0.3333, 0.8333, 0.0679], ["C", 0.1667, 1.0, 0.0679], ["C", 0.3333, 0.3333, 0.0679], ["C", 0.5, 0.6667, 0.0679], ["C", 0.5, 0.1667, 0.0679], ["C", 0.6667, 0.5, 0.0679], ["C", 0.8333, 0.8333, 0.0679], ["C", 0.6667, 1.0, 0.0679], ["C", 0.8333, 0.3333, 0.0679], ["C", 0.0, 0.6667, 0.0679], ["C", 0.0, 0.1667, 0.0679], ["Si", 0.1667, 0.5, 0.1089], ["Si", 0.3333, 0.8333, 0.1089], ["Si", 0.1667, 1.0, 0.1089], ["Si", 0.3333, 0.3333, 0.1089], ["Si", 0.5, 0.6667, 0.1089], ["Si", 0.5, 0.1667, 0.1089], ["Si", 0.6667, 0.5, 0.1089], ["Si", 0.8333, 0.8333, 0.1089], ["Si", 0.6667, 1.0, 0.1089], ["Si", 0.8333, 0.3333, 0.1089], ["Si", 0.0, 0.6667, 0.1089], ["Si", 0.0, 0.1667, 0.1089], ["C", 0.1667, 0.6667, 0.1225], ["C", 0.3333, 0.0, 0.1225], ["C", 0.1667, 0.1667, 0.1225], ["C", 0.3333, 0.5, 0.1225], ["C", 0.5, 0.8333, 0.1225], ["C", 0.5, 0.3333, 0.1225], ["C", 0.6667, 0.6667, 0.1225], ["C", 0.8333, 0.0, 0.1225], ["C", 0.6667, 0.1667, 0.1225], ["C", 0.8333, 0.5, 0.1225], ["C", 0.0, 0.8333, 0.1225], ["C", 0.0, 0.3333, 0.1225], ["Si", 0.1667, 0.6667, 0.1633], ["Si", 0.3333, 0.0, 0.1633], ["Si", 0.1667, 0.1667, 0.1633], ["Si", 0.3333, 0.5, 0.1633], ["Si", 0.5, 0.8333, 0.1633], ["Si", 0.5, 0.3333, 0.1633], ["Si", 0.6667, 0.6667, 0.1633], ["Si", 0.8333, 0.0, 0.1633], ["Si", 0.6667, 0.1667, 0.1633], ["Si", 0.8333, 0.5, 0.1633], ["Si", 0.0, 0.8333, 0.1633], ["Si", 0.0, 0.3333, 0.1633], ["C", 1.0, 0.5, 0.1768], ["C", 0.1667, 0.8333, 0.1768], ["C", 0.0, 0.0, 0.1768], ["C", 0.1667, 0.3333, 0.1768], ["C", 0.3333, 0.6667, 0.1768], ["C", 0.3333, 0.1667, 0.1768], ["C", 0.5, 0.5, 0.1768], ["C", 0.6667, 0.8333, 0.1768], ["C", 0.5, 1.0, 0.1768], ["C", 0.6667, 0.3333, 0.1768], ["C", 0.8333, 0.6667, 0.1768], ["C", 0.8333, 0.1667, 0.1768], ["Si", 1.0, 0.5, 0.2177], ["Si", 0.1667, 0.8333, 0.2177], ["Si", 0.0, 0.0, 0.2177], ["Si", 0.1667, 0.3333, 0.2177], ["Si", 0.3333, 0.6667, 0.2177], ["Si", 0.3333, 0.1667, 0.2177], ["Si", 0.5, 0.5, 0.2177], ["Si", 0.6667, 0.8333, 0.2177], ["Si", 0.5, 1.0, 0.2177], ["Si", 0.6667, 0.3333, 0.2177], ["Si", 0.8333, 0.6667, 0.2177], ["Si", 0.8333, 0.1667, 0.2177], ["C", 0.1667, 0.6667, 0.2314], ["C", 0.3333, 0.0, 0.2314], ["C", 0.1667, 0.1667, 0.2314], ["C", 0.3333, 0.5, 0.2314], ["C", 0.5, 0.8333, 0.2314], ["C", 0.5, 0.3333, 0.2314], ["C", 0.6667, 0.6667, 0.2314], ["C", 0.8333, 0.0, 0.2314], ["C", 0.6667, 0.1667, 0.2314], ["C", 0.8333, 0.5, 0.2314], ["C", 0.0, 0.8333, 0.2314], ["C", 0.0, 0.3333, 0.2314], ["H", 0.1667, 0.6667, 0.2545], ["H", 0.3333, 0.0, 0.2545], ["H", 0.1667, 0.1667, 0.2545], ["H", 0.3333, 0.5, 0.2545], ["H", 0.5, 0.8333, 0.2545], ["H", 0.5, 0.3333, 0.2545], ["H", 0.6667, 0.6667, 0.2545], ["H", 0.8333, 0.0, 0.2545], ["H", 0.6667, 0.1667, 0.2545], ["H", 0.8333, 0.5, 0.2545], ["H", 0.0, 0.8333, 0.2545], ["H", 0.0, 0.3333, 0.2545], ["Al", 0.7908, 0.0769, 0.8901], ["N", 0.6634, 0.5634, 0.7833], ["N", 0.931, 0.8442, 0.7084], ["Si", 0.9719, 0.8012, 0.7501], ["N", 0.2023, 0.0164, 0.6785], ["N", 0.8393, 0.5848, 0.8295], ["N", 0.1302, 0.7014, 0.8267], ["Si", 0.6508, 0.2149, 0.7046], ["Al", 0.7804, 0.2334, 0.7886], ["Si", 0.029, 0.952, 0.889], ["N", 0.4862, 0.574, 0.8234], ["Si", 0.0917, 0.2555, 0.8722], ["N", 0.5263, 0.8944, 0.6749], ["Si", 0.0072, 0.713, 0.8492], ["N", 0.2633, 0.1873, 0.7252], ["N", 0.7587, 0.9794, 0.9243], ["N", 0.4003, 0.1501, 0.776], ["Al", 0.9874, 0.5727, 0.7978], ["Si", 0.7715, 0.9111, 0.7813], ["Al", 0.8212, 0.8547, 0.6441], ["Si", 0.5569, 0.7384, 0.7415], ["N", 0.2992, 0.1488, 0.9564], ["N", 0.2209, 0.3044, 0.902], ["N", 0.0486, 0.7026, 0.6815], ["Si", 0.0671, 0.3156, 0.811], ["Si", 0.1029, 0.862, 0.6994], ["N", 0.5903, 0.7823, 0.7764], ["N", 0.2182, 0.4863, 0.8032], ["N", 0.5528, 0.0542, 0.6304], ["N", 0.329, 0.6383, 0.9628], ["N", 0.3449, 0.1507, 0.6298], ["Si", 0.1816, 0.0009, 0.6417], ["Si", 0.705, 0.4791, 0.7568], ["Al", 0.5557, 0.0021, 0.8351], ["Si", 0.3498, 0.5766, 0.7095], ["Si", 0.8128, 0.6867, 0.8035], ["N", 0.1461, 0.8455, 0.7348], ["N", 0.9188, 0.3412, 0.8176], ["N", 0.192, 0.3315, 0.6296], ["Si", 0.6807, 0.4466, 0.8468], ["N", 0.9198, 0.9312, 0.7623], ["N", 0.8068, 0.6785, 0.6306], ["N", 0.3737, 0.352, 0.6828], ["Si", 0.8234, 0.6464, 0.8973], ["Si", 0.6626, 0.5195, 0.6438], ["N", 0.3777, 0.0047, 0.8323], ["Al", 0.8325, 0.3282, 0.6444], ["Si", 0.4645, 0.162, 0.8108], ["Al", 0.9117, 0.2445, 0.6984], ["N", 0.0063, 0.501, 0.965], ["N", 0.216, 0.4296, 0.7288], ["Si", 0.4819, 0.6318, 0.9492], ["N", 0.4901, 0.3027, 0.9057], ["Al", 0.9358, 0.9959, 0.8415], ["Si", 0.2977, 0.8362, 0.8155], ["Si", 0.6718, 0.0604, 0.9411], ["Si", 0.4569, 0.7498, 0.652], ["N", 0.3169, 0.706, 0.6294], ["Al", 0.1487, 0.9532, 0.9448], ["N", 0.8274, 0.397, 0.9164], ["N", 0.8412, 0.3523, 0.7157], ["N", 0.1868, 0.0265, 0.9076], ["N", 0.8915, 0.819, 0.9101], ["N", 0.0081, 0.8732, 0.855], ["N", 0.7447, 0.1844, 0.6755], ["Si", 0.9863, 0.4776, 0.896], ["Si", 0.5381, 0.4641, 0.7042], ["Si", 0.3036, 0.2018, 0.9185], ["N", 0.9624, 0.735, 0.7845], ["N", 0.9762, 0.9519, 0.9606], ["N", 0.6387, 0.8393, 0.6311], ["N", 0.5271, 0.9782, 0.9626], ["N", 0.8048, 0.4045, 0.7714], ["Si", 0.3897, 0.2626, 0.7528], ["N", 0.4382, 0.7817, 0.8289], ["Si", 0.8296, 0.2629, 0.8502], ["N", 0.0769, 0.2709, 0.6787], ["N", 0.0747, 0.2004, 0.8353], ["Si", 0.275, 0.4911, 0.8995], ["Si", 0.5367, 0.9122, 0.7107], ["N", 0.8193, 0.1992, 0.9617], ["Si", 0.9213, 0.4827, 0.742], ["N", 0.5603, 0.3659, 0.7332], ["N", 0.7047, 0.5687, 0.9253], ["N", 0.1551, 0.5508, 0.9143], ["Si", 0.8418, 0.3654, 0.9517], ["Si", 0.2332, 0.4177, 0.7686], ["Al", 0.4778, 0.0333, 0.7663], ["N", 0.5565, 0.0639, 0.728], ["N", 0.7696, 0.8342, 0.816], ["N", 0.5089, 0.5, 0.9663], ["N", 0.6626, 0.3506, 0.6316], ["N", 0.5048, 0.1937, 0.6822], ["N", 0.8074, 0.0814, 0.7772], ["N", 0.8643, 0.1736, 0.6298], ["Si", 0.8241, 0.8785, 0.9391], ["Si", 0.1567, 0.2627, 0.711], ["N", 0.3297, 0.8476, 0.7786], ["Si", 0.6518, 0.2781, 0.8995], ["N", 0.8496, 0.6029, 0.735], ["N", 0.4512, 0.5732, 0.9135], ["N", 0.9664, 0.1323, 0.7225], ["N", 0.8235, 0.9803, 0.6715], ["Si", 0.3395, 0.1771, 0.692], ["N", 0.7081, 0.317, 0.8627], ["Si", 0.5681, 0.7468, 0.8129], ["Si", 0.6855, 0.0199, 0.6535], ["N", 0.7362, 0.0738, 0.8514], ["N", 0.597, 0.1169, 0.8006], ["N", 0.1549, 0.8447, 0.628], ["N", 0.166, 0.7948, 0.9591], ["N", 0.3878, 0.7443, 0.7274], ["N", 0.4982, 0.4962, 0.6305], ["N", 0.3759, 0.3891, 0.7739], ["N", 0.6541, 0.782, 0.9607], ["Si", 0.0308, 0.1911, 0.6452], ["N", 0.9652, 0.0688, 0.8809], ["N", 0.9883, 0.4968, 0.6314], ["N", 0.6453, 0.1223, 0.9086], ["Si", 0.343, 0.4338, 0.6523], ["N", 0.0785, 0.2624, 0.7758], ["N", 0.5312, 0.3415, 0.8233], ["N", 0.0872, 0.5769, 0.7583], ["N", 0.2479, 0.4871, 0.8633], ["Al", 0.1218, 0.6761, 0.6466], ["Si", 0.8488, 0.9499, 0.7063], ["Si", 0.6843, 0.5231, 0.9598], ["N", 0.0249, 0.0212, 0.6309], ["N", 0.9606, 0.3173, 0.8779], ["Si", 0.5097, 0.1762, 0.6445], ["Al", 0.8628, 0.6431, 0.6954], ["Si", 0.9583, 0.1108, 0.7591], ["Si", 0.3274, 0.5731, 0.8329], ["Si", 0.5011, 0.4559, 0.8013], ["N", 0.6682, 0.5537, 0.8736], ["N", 0.3685, 0.5866, 0.6725], ["N", 0.9656, 0.6226, 0.8827], ["N", 0.5086, 0.5867, 0.7225], ["Si", 0.2241, 0.75, 0.7508], ["N", 0.6892, 0.3646, 0.9658], ["Si", 0.1693, 0.6334, 0.9484], ["N", 0.6793, 0.5347, 0.6804], ["N", 0.6798, 0.8847, 0.7226], ["Si", 0.5537, 0.4891, 0.9032]]}, "definitions": "The barrier for holes is the channel's valence edge less the insulator's, and that for electrons is the insulator's conduction edge less the channel's. By our own rule, the glass's valence edge passes over one filled level for every 20 anions, which in oxides usually puts it 0.2 to 0.7 eV under the highest, and with nitrogen can put it further. Its conduction edge passes over up to as many empty levels that are spread over fewer than ten atoms.", "run_times": ["r²SCAN and HSE06 on the channel's crystal (8 atoms): 8 s on 16 vCPUs (Intel Xeon).", "melt, quench and vibrations of the glass with PET-MAD, 6 runs (136 atoms): 3,605 to 3,691 s each on 4 vCPUs (AMD EPYC).", "r²SCAN relaxation of the glass in the DFT code, 5 runs (136 atoms): 85 to 642 s each on 16 vCPUs (AMD EPYC, Intel Xeon).", "levels of the glass in the DFT code, once with HSE06 and twice with dielectric-dependent PBE0, 5 runs (136 atoms): 170 to 253 s each on 16 vCPUs (AMD EPYC).", "r²SCAN relaxation of the glass in the DFT code, with no result: 170 s on 16 vCPUs (AMD EPYC).", "melt and quench of the insulator on the channel with PET-MAD, 10 runs (312 atoms): 1,284 to 2,610 s each on 16 vCPUs (AMD EPYC).", "r²SCAN relaxation of the stack in the DFT code, 10 runs (408 atoms): 209 to 476 s each on 16 vCPUs (AMD EPYC, Intel Xeon)."]}